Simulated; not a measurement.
{"formula": "Pb3ZrTi2O9", "space_group": "Cm", "property": "phonon spectrum", "method": {"name": "harmonic phonons by finite displacements in r²SCAN", "program": "The DFT code for the forces and phonopy 4.13 for the interpolation, with our own scripts for the force constants and sums", "known_error": "In our tests of r²SCAN on insulators without moments, the highest optical frequency at Γ, without any longitudinal shift, was typically 1.3% from the measured one (91 crystals) and the entropy at 298 K 1.2% (62), with nine in ten within about 6 and 4%, but one soft polar mode was 30% too low."}, "notes": ["The force constants are from frozen waves at 6 distinct wavevectors, on a superlattice that is at least 11 Å across.", "The LO–TO splitting is from Born charges and ε∞ found by perturbation theory with r²SCAN.", "The optical frequencies at Γ are without the shift of the longitudinal modes.", "The sums over the modes are given whether or not the crystal survives to each temperature, and leave out anharmonicity and thermal expansion.", "An instability between the calculated wavevectors could be missed, as could a weak one to a uniform strain.", "The Debye temperature is that of a Debye spectrum with the same mean frequency, and can lie far from the usual one, which rests on the sound waves.", "Wavevectors q are in the reciprocal axes of the conventional cell.", "The vibrations are calculated without spin–orbit coupling, which can shift them with such heavy atoms.", "The remaining notes are on the crystal's structure and ground state.", "The gap in r²SCAN is typically 20 to 30% too narrow, by our tests."], "caution": "Some of these results are doubtful; see the notes after them.", "structure": {"cell": {"a": 10.276, "b": 5.604, "c": 7.035, "beta": 94.12}, "sites": [["Pb", "2a", 0, 0, 0], ["Pb", "2a", 0.3231, 0, 0.6337], ["Pb", "2a", 0.6577, 0, 0.3081], ["Zr", "2a", 0.6818, 0, 0.8039], ["Ti", "2a", 0.0066, 0, 0.4733], ["Ti", "2a", 0.3522, 0, 0.1323], ["O", "2a", 0.2168, 0, 0.275], ["O", "2a", 0.5385, 0, 0.9697], ["O", "2a", 0.8699, 0, 0.6121], ["O", "4b", 0.1232, 0.2377, 0.6052], ["O", "4b", 0.2997, 0.2449, 0.9496], ["O", "4b", 0.4615, 0.2527, 0.2828]], "relaxed_in": "r²SCAN", "starting_structure": "a calculated one from the Alexandria database"}, "values": {"has_imaginary_modes": false, "highest_frequency_cm-1": 823, "optical_frequencies_at_gamma_cm-1": [34, 49, 56, 64, 69, 72, 78, 88, 131, 142, 146, 154, 160, 181, 199, 208, 212, 219, 241, 256, 269, 286, 297, 306, 314, 320, 328, 352, 355, 364, 372, 412, 431, 461, 505, 509, 520, 593, 636, 657, 789, 808], "highest_longitudinal_frequency_at_gamma_cm-1": 821, "frequencies_at_zone_boundary_cm-1": {"q = (1, 0, 0)": [22, 40, 47, 49, 53, 58, 75, 80, 81, 98, 144, 148, 158, 161, 191, 194, 200, 205, 209, 224, 225, 234, 264, 264, 279, 288, 298, 315, 328, 329, 331, 375, 383, 417, 427, 460, 464, 504, 522, 545, 609, 613, 761, 775, 816], "q = (1/2, 1/2, 0)": [24, 50, 54, 56, 64, 69, 72, 78, 80, 99, 134, 152, 156, 161, 166, 192, 202, 220, 226, 237, 259, 264, 271, 284, 289, 301, 306, 312, 331, 337, 346, 355, 401, 418, 439, 450, 477, 492, 500, 579, 623, 625, 737, 765, 796], "q = (1/2, 1/2, 1/2)": [36, 51, 56, 57, 65, 71, 72, 74, 101, 132, 139, 144, 164, 172, 185, 196, 202, 222, 229, 238, 246, 257, 265, 285, 291, 301, 308, 318, 329, 331, 347, 358, 366, 413, 422, 467, 479, 495, 502, 577, 620, 630, 707, 781, 800], "q = (0, 0, 1/2)": [37, 44, 45, 53, 56, 59, 72, 79, 86, 92, 120, 124, 130, 144, 145, 146, 188, 201, 210, 221, 240, 256, 272, 273, 291, 292, 302, 324, 325, 325, 346, 368, 374, 412, 419, 436, 463, 507, 522, 593, 600, 641, 744, 773, 816], "q = (1, 0, 1/2)": [39, 40, 47, 55, 56, 73, 76, 80, 101, 127, 144, 149, 155, 164, 175, 183, 187, 191, 209, 212, 222, 238, 257, 269, 283, 295, 303, 312, 327, 327, 335, 351, 372, 448, 455, 462, 462, 506, 507, 521, 588, 638, 750, 786, 817]}, "dispersion_cm-1": {"(ζ, 0, 0)": {"ζ = 0": [0, 0, 0, 39, 49, 56, 65, 72, 72, 78, 96, 131, 143, 146, 154, 168, 181, 199, 208, 213, 234, 256, 269, 283, 286, 297, 306, 314, 322, 328, 353, 364, 368, 410, 430, 453, 461, 509, 520, 520, 612, 636, 745, 790, 817], "ζ = 1/2*": [12, 30, 44, 49, 55, 60, 68, 76, 80, 94, 115, 120, 154, 166, 166, 184, 185, 196, 207, 220, 237, 246, 269, 278, 279, 290, 301, 308, 312, 331, 358, 374, 380, 394, 441, 453, 463, 506, 522, 534, 607, 629, 753, 779, 820], "ζ = 1": [22, 40, 47, 49, 53, 58, 75, 80, 81, 98, 144, 148, 158, 161, 191, 194, 200, 205, 209, 224, 225, 234, 264, 264, 279, 288, 298, 315, 328, 329, 331, 375, 383, 417, 427, 460, 464, 504, 522, 545, 609, 613, 761, 775, 816]}, "(0, ζ, 0)": {"ζ = 0": [0, 0, 0, 34, 53, 58, 64, 69, 78, 88, 114, 133, 142, 146, 154, 160, 181, 200, 212, 219, 241, 256, 269, 283, 292, 304, 314, 320, 320, 352, 355, 360, 372, 412, 422, 431, 462, 505, 515, 593, 636, 657, 680, 789, 808], "ζ = 1/2*": [24, 48, 55, 58, 62, 69, 72, 78, 78, 124, 135, 143, 152, 162, 167, 185, 199, 216, 235, 244, 252, 258, 267, 281, 293, 299, 312, 314, 328, 342, 348, 369, 377, 428, 440, 452, 476, 492, 498, 578, 621, 628, 731, 774, 791], "ζ = 1": [22, 40, 47, 49, 53, 58, 75, 80, 81, 98, 144, 148, 158, 161, 191, 194, 200, 205, 209, 224, 225, 234, 264, 264, 279, 288, 298, 315, 328, 329, 331, 375, 383, 417, 427, 460, 464, 504, 522, 545, 609, 613, 761, 775, 816]}, "(0, 0, ζ)": {"ζ = 0": [0, 0, 0, 49, 49, 56, 64, 72, 75, 79, 116, 131, 145, 146, 154, 165, 181, 199, 208, 215, 237, 256, 269, 286, 294, 297, 306, 319, 328, 342, 352, 364, 368, 410, 416, 436, 461, 509, 520, 585, 603, 638, 735, 790, 809], "ζ = 1/4*": [28, 29, 47, 50, 58, 59, 64, 72, 83, 86, 115, 122, 141, 143, 151, 157, 169, 207, 213, 225, 237, 262, 270, 277, 285, 288, 311, 324, 324, 336, 348, 368, 369, 411, 417, 436, 462, 508, 521, 588, 602, 639, 739, 781, 813], "ζ = 1/2": [37, 44, 45, 53, 56, 59, 72, 79, 86, 92, 120, 124, 130, 144, 145, 146, 188, 201, 210, 221, 240, 256, 272, 273, 291, 292, 302, 324, 325, 325, 346, 368, 374, 412, 419, 436, 463, 507, 522, 593, 600, 641, 744, 773, 816]}}, "density_of_states": {"bin_width_cm-1": 50, "percent_of_modes": [6, 14, 7, 10, 10, 11, 11, 5, 5, 5, 4, 2, 4, 0, 2, 3, 2]}, "mean_frequency_cm-1": 297, "mean_frequency_by_element_cm-1": {"Pb": 71, "Zr": 226, "Ti": 318, "O": 375}, "debye_temperature_of_the_mean_frequency_K": 569, "widest_gap_cm-1": 23, "branch_groups": [{"branches": 42, "range_cm-1": [0, 657], "kinetic_energy_percent": {"O": 58, "Pb": 21, "Ti": 14}}, {"branches": 3, "range_cm-1": [680, 823], "kinetic_energy_percent": {"O": 89}}], "zero_point_energy_meV_per_atom": 55.2, "vibrational_free_energy_meV_per_atom": {"50 K": 55, "100 K": 51, "200 K": 37, "298 K": 15, "600 K": -93, "1000 K": -292}, "vibrational_entropy_J_per_K_mol_atoms": {"50 K": 3.5, "100 K": 8.8, "200 K": 18.3, "298 K": 25.8, "600 K": 41.4, "1000 K": 53.7}, "isochoric_heat_capacity_J_per_K_mol_atoms": {"50 K": 5.2, "100 K": 10.4, "200 K": 17.2, "298 K": 20.4, "600 K": 23.5, "1000 K": 24.4}, "isochoric_specific_heat_at_298_K_J_per_g_K": 0.321, "mean_on_site_force_constant_N_per_m": {"Pb": 95, "Zr": 359, "Ti": 361, "O": 167}, "rms_displacement_along_one_axis_at_298_K_Å": null, "rms_displacement_along_one_axis_at_0_K_Å": null, "rms_displacement_by_axis_at_298_K_Å": null}, "ground_state": {"method": "r²SCAN", "program": "dft", "energy_above_hull_meV_per_atom": 20, "magnetic_order": "none"}, "notes_on_the_results": {"notes": ["No mode is imaginary at the wavevectors that were calculated. Between them the interpolation dips to 8i cm⁻¹ in a few modes, which is probably its own error. Calculated directly at q = (1/4, 0, 0), where it gave 7i, the lowest mode is 11 cm⁻¹.", "The zone's boundary is listed only where a wave doubles the cell. The softest mode there has 94% of its kinetic energy on Pb, and moves the atoms mostly along c. Pb moves furthest.", "The displacements are unsettled and may be far off, and the sums at 50 to 200 K are less sure than the rest, since they rest on the longest waves, which the interpolation makes too soft.", "The dispersion's lines are in the reciprocal axes of the conventional cell, and run from Γ up to the wave that doubles the primitive cell. A point with * is interpolated, which is least sure for the lowest branches, and can make a real mode imaginary. At ζ = 0 the longitudinal modes have their shift for that direction. Here the interpolation may well make the lowest modes too soft."]}, "run_times": {"this_property": ["r²SCAN single point, 257 runs: from 8 s (15 atoms, 128 k-points) to 2.9 min (120 atoms, 18 k-points) on 16 vCPUs (AMD EPYC), summing to 2.9 h.", "r²SCAN single point (15 atoms, 144 k-points): 54 s on 4 vCPUs (AMD EPYC).", "r²SCAN DFPT permittivity and Born charges with their ground state (15 atoms, 48 k-points, further k-points of its own for the field's response): 20 s on 16 vCPUs (AMD EPYC).", "phonopy, phonon spectrum and thermal properties from given force constants (15 atoms): 5 s on 4 vCPUs (AMD EPYC).", "phonopy, phonon density of states from given force constants (15 atoms): 3 s on 4 vCPUs (AMD EPYC).", "phonopy, phonon dispersion from given force constants (15 atoms): 1 s on 4 vCPUs (AMD EPYC).", "Together these used 47 vCPU-hours."]}}